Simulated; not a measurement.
{"formula": "Cu2Zn", "space_group": "Cmmm", "property": "optical response and colour of a metal", "method": {"name": "r²SCAN", "program": "dft", "known_error": "In our tests on 21 metals, its reflectance near 633 nm missed the measured one by 4 percentage points in the median, but by 19 to 28 in copper, TiN and AuAl₂, and in an earlier test by 38 in VN."}, "notes": ["The spectrum is that of independent particles, without local fields or spin–orbit coupling. The free electrons' damping isn't calculated, but taken as 0.1 eV. The transitions between bands are smeared by 0.1 eV, and their lifetimes, which would smooth peaks and dips, are left out.", "A reflectance is a flat surface's at normal incidence, and the colour is that of its mirror reflection in daylight. They and ε are means over polarisations. The film is free-standing and has that mean ε, and the sunlight is AM1.5G. The sphere is far smaller than the wavelength, and a value for a range is a mean over photon energy. The dip is the lowest clear local minimum from 390 to 750 nm, and its place is only rough.", "r²SCAN puts the filled d bands of Cu too high, so any transitions from them begin too low, in a true metal by some tenths of an eV.", "The lowest plasmon is taken as the first energy at which ε₁ rises through zero with an ε₂ under 2, or under 5 if that zero is sharp. The strongest peak of energy loss can lie far higher. Over 8 eV ε₁ often grazes zero, so the plasmon can be many eV wide, and another zero could have counted. Its energy hasn't been tested against measurement."], "caution": "The crystal's structure or ground state is in some doubt; see the notes after the results.", "values": {"unscreened_plasma_energy_of_free_electrons_eV": 9.0, "least_unscreened_plasma_energy_over_polarisations_eV": 8.47, "polarisation_of_plasmon_and_onset": "none, as they are those of the mean ε", "lowest_plasmon_eV": 11.18, "interband_onset_eV": null, "reflectance_percent": {"450 nm": 44, "550 nm": 76, "633 nm": 93, "650 nm": 94}, "permittivity_at_633_nm": {"ε1": -16, "ε2": 2.6}, "dip_in_reflectance": {"wavelength_nm": 460, "reflectance_percent": 44}, "interband_ε2": {"0.5 eV": 74, "0.75 eV": 19, "1 eV": 6.4, "1.25 eV": 3.1, "1.5 eV": 1.9, "2 eV": 1.6, "3 eV": 9.6, "5 eV": 5.6}, "plasmonic_quality_−ε1/ε2_at_633_nm": 6.1, "colour_CIELAB": {"L*": 90, "a*": 5, "b*": 28, "C*": 28}, "sunlight_absorbed_by_an_opaque_piece_percent": 16, "daylight_through_a_10_nm_film_percent": 54, "width_of_hyperbolic_range_eV": 0.0, "absorption_of_a_small_sphere_in_water_um2_per_um3": {"400 to 700 nm": 27, "700 to 1350 nm": 0.55}, "mean_interband_ε2_from_800_to_2500_nm": 15}, "structure": {"cell": {"a": 3.649, "b": 11.031, "c": 3.606}, "sites": [["Cu", "2a", 0, 0, 0], ["Cu", "2c", 0.5, 0, 0.5], ["Cu", "4i", 0, 0.3351, 0], ["Zn", "4j", 0, 0.1637, 0.5]], "relaxed_in": "r²SCAN", "starting_structure": "a calculated one from the Alexandria database"}, "ground_state": {"method": "r²SCAN", "program": "dft", "energy_above_hull_meV_per_atom": 4, "magnetic_order": "none"}, "notes_on_the_results": {"notes": ["The free electrons' plasma energy is 9.00 eV (9.4 along a, 8.5 along b and 9.1 along c). With the transitions between bands, the lowest plasmon lies at 11.18 eV, where the mean ε₁ rises through zero and ε₂, with the free electrons' part, is 1.7.", "Up to 8 eV, the mean ε₂ of the transitions between bands has a local peak of 10 at 3.1 eV. It is already over 1 at 0.3 eV, the lowest energy that is looked at, so no onset is given. A clear window, in which it stays under 1 just above the plasmon, is looked for only where the plasmon lies under 5 eV.", "Between 0.5 and 5 eV, a small sphere of it in water absorbs with its most prominent peak at 2.49 eV, where its cross-section for each volume is 48 μm² per μm³ and ε is −4.4 + 5.3i for the polarisation that absorbs most. By 5 eV that cross-section has risen further, to 94. The sphere's plasmon needs ε₁ near −3.5 and a small ε₂.", "The remaining notes are on the crystal's structure and ground state.", "Learned potentials relaxed some other structures of this formula and put them higher, and DFT didn't calculate them, so one may still be lower."]}, "run_times": {"this_property": ["r²SCAN single point with independent-particle optics (6 atoms, 768 k-points, 76 bands, k·p interpolation between the k-points): 74 s on 4 vCPUs (AMD EPYC)."]}}